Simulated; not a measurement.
{"formula": "Pd3Au2Al4", "space_group": "C2/m", "property": "optical response and colour of a metal", "method": {"name": "r²SCAN", "program": "dft", "known_error": "In our tests on 21 metals, its reflectance near 633 nm missed the measured one by 4 percentage points in the median, but by 19 to 28 in copper, TiN and AuAl₂, and in an earlier test by 38 in VN."}, "notes": ["The spectrum is that of independent particles, without local fields or spin–orbit coupling. The free electrons' damping isn't calculated, but taken as 0.1 eV. The transitions between bands are smeared by 0.1 eV, and their lifetimes, which would smooth peaks and dips, are left out.", "A reflectance is a flat surface's at normal incidence, and the colour is that of its mirror reflection in daylight. They and ε are means over polarisations. The film is free-standing and has that mean ε, and the sunlight is AM1.5G. The sphere is far smaller than the wavelength, and a value for a range is a mean over photon energy. The dip is the lowest clear local minimum from 390 to 750 nm, and its place is only rough.", "r²SCAN puts the filled d bands of Au too high, so any transitions from them begin too low, in a true metal by some tenths of an eV.", "The lowest plasmon is taken as the first energy at which ε₁ rises through zero with an ε₂ under 2, or under 5 if that zero is sharp. The strongest peak of energy loss can lie far higher. Over 8 eV ε₁ often grazes zero, so the plasmon can be many eV wide, and another zero could have counted. Its energy hasn't been tested against measurement."], "values": {"unscreened_plasma_energy_of_free_electrons_eV": 6.8, "least_unscreened_plasma_energy_over_polarisations_eV": 5.91, "polarisation_of_plasmon_and_onset": "in the direction in which the crystal conducts best", "lowest_plasmon_eV": 17.72, "interband_onset_eV": null, "reflectance_percent": {"450 nm": 47, "550 nm": 42, "633 nm": 55, "650 nm": 62}, "permittivity_at_633_nm": {"ε1": -4.2, "ε2": 5.9}, "dip_in_reflectance": {"wavelength_nm": 530, "reflectance_percent": 42}, "interband_ε2": {"0.5 eV": 92, "0.75 eV": 68, "1 eV": 18, "1.25 eV": 8.2, "1.5 eV": 5.0, "2 eV": 5.9, "3 eV": 11, "5 eV": 7.0}, "plasmonic_quality_−ε1/ε2_at_633_nm": 0.71, "colour_CIELAB": {"L*": 72, "a*": 9, "b*": -3, "C*": 9}, "sunlight_absorbed_by_an_opaque_piece_percent": 29, "daylight_through_a_10_nm_film_percent": 44, "width_of_hyperbolic_range_eV": 0.0, "absorption_of_a_small_sphere_in_water_um2_per_um3": {"400 to 700 nm": 25, "700 to 1350 nm": 2.8}, "mean_interband_ε2_from_800_to_2500_nm": 35}, "structure": {"cell": {"a": 7.521, "b": 4.355, "c": 8.251, "beta": 89.73}, "sites": [["Pd", "2a", 0, 0, 0], ["Pd", "4i", 0.3328, 0, 0.4155], ["Au", "4i", 0.3335, 0, 0.7803], ["Al", "4i", -0.0007, 0, 0.3347], ["Al", "4i", 0.3332, 0, 0.1056]], "relaxed_in": "r²SCAN", "starting_structure": "a calculated one from the Alexandria database"}, "ground_state": {"method": "r²SCAN", "program": "dft", "energy_above_hull_meV_per_atom": 99, "magnetic_order": "none"}, "notes_on_the_results": {"notes": ["The free electrons' plasma energy is 6.80 eV (7.2 along a, 7.2 along b and 5.9 along c). The plasmon is given for light polarised in the direction in which the crystal conducts best. That polarisation's ε₁ first rises through zero at 2.51 eV, but with an ε₂ of 11 that is too damped to count as a plasmon. The lowest zero that is sharp, or has little loss, is the plasmon at 17.72 eV.", "Up to 8 eV, the mean ε₂ of the transitions between bands has local peaks of 99 at 0.6 eV and 12 at 2.8 eV. For light polarised in the direction in which the crystal conducts best, the ε₂ of the transitions between bands is already over 1 at 0.3 eV, the lowest energy that is looked at, so no onset is given. A clear window, in which it stays under 1 just above the plasmon, is looked for only where the plasmon lies under 5 eV.", "At 633 nm, depending on the polarisation, the reflectance runs from 51 to 61%, a contrast of 10 points.", "Between 0.5 and 5 eV, a small sphere of it in water absorbs with its most prominent peak at 1.96 eV, where its cross-section for each volume is 36 μm² per μm³ and ε is −4.8 + 4.3i for the polarisation that absorbs most. By 5 eV that cross-section has risen further, to 64. The sphere's plasmon needs ε₁ near −3.5 and a small ε₂.", "From 6.53 eV to 7.04 eV, ε₁ is negative for one polarisation and positive for another, and that is the widest of several such stretches. But to count as hyperbolic it has to be larger in size than ε₂ in both, and no such range is 0.05 eV wide. Within that stretch it comes nearest at 6.89 eV, where ε is −0.17 + 5.6i along a and 0.17 + 5.6i along c.", "The remaining notes are on the crystal's structure and ground state.", "The crystal's structure is within 0.1 Å of space group P-3m1."]}, "run_times": {"this_property": ["r²SCAN single point with independent-particle optics (9 atoms, 432 k-points, 108-point k-mesh for the optics, 111 bands, k·p interpolation between the k-points): 2.3 min on 4 vCPUs (Intel Xeon)."]}}